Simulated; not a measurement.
{"formula": "Ti3In", "space_group": "P6_3/mmc", "property": "phonon-limited electrical resistivity", "method": {"name": "Harmonic phonons and their coupling to the electrons by linear response in r²SCAN, without spin–orbit coupling, and then the Boltzmann equation, whose result our own script scales to the converged plasma energy", "program": "dft", "known_error": "In our tests it gave 0.35 to 1.6 times the measured resistivities of 37 compounds, and typically 0.85 times."}, "notes": ["The mesh of phonons stands for a supercell 12 Å wide. The electrons' smearing of 0.4 eV, with which the phonons were calculated, can hide a weak charge-density wave. For the sums over the Fermi surface, the phonons and their coupling were interpolated onto a much denser mesh.", "The resistivity that is given without an axis is the inverse of the conductivity's mean over directions, the mean free path is a mean too, and the plasma energy a root mean square.", "In our tests on 20 superconductors, λ in r²SCAN was typically 1.5 times the value inferred from experiment.", "The remaining notes are on the crystal's structure and ground state.", "A real form can lie above another if it is made at high pressure or temperature. DFT can also misrank two forms, as r²SCAN puts rutile above anatase, and hcp Co above bcc."], "caution": "Some of these results are doubtful; see the notes after them.", "structure": {"cell": {"a": 5.9, "c": 4.771}, "sites": [["Ti", "6h", 0.8345, 0.669, 0.25], ["In", "2c", "1/3", "2/3", 0.25]], "relaxed_in": "r²SCAN", "starting_structure": "a calculated one from the Materials Project"}, "values": {"resistivity_300K_microohm_cm": 72, "resistivity_by_axis_300K_microohm_cm": {"a": 100, "c": 45}, "resistivity_rise_300K_percent_per_K": 0.37, "resistivity_77K_microohm_cm": 9.5, "resistivity_of_8nm_wire_along_best_of_three_axes_300K_microohm_cm": 58, "current_weighted_mean_free_path_300K_nm": 4.1, "drude_lifetime_300K_fs": 14, "electronic_thermal_conductivity_by_wiedemann_franz_300K_W_per_m_K": 10, "plasma_energy_eV": 2.2, "plasma_energy_by_axis_eV": {"a": 1.9, "c": 2.8}, "root_mean_square_fermi_speed_1e6_m_per_s": 0.23, "states_of_both_spins_at_fermi_level_per_eV_per_atom": 0.64, "electron_phonon_coupling_lambda": 0.31, "transport_electron_phonon_coupling": 0.32, "phonon_energy_below_which_half_of_the_transport_coupling_lies_meV": 22, "phonon_energy_below_which_half_of_the_resistivity_at_77K_lies_meV": 17}, "ground_state": {"method": "r²SCAN", "program": "dft", "energy_above_hull_meV_per_atom": 20, "magnetic_order": "none"}, "notes_on_the_results": {"notes": ["The density of states is averaged over much less than 0.1 eV, and a mean over that range differs from it.", "In μΩ cm, the resistivity is 1207 times the transport coupling, λ_tr, over the square of the plasma energy in eV, times 0.94 for how fully 300 K excites the phonons, and times 0.98 for the rest: the current favours the states that scatter least, and the bands change within kT of the Fermi level. The rise with temperature and the value at 77 K are by Ziman's formula, which at 77 K lay 10 to 80% above the full Boltzmann equation in our tests.", "The wire is a square one along c, the best of three directions at right angles, whose walls scatter every electron diffusely. Wires in other directions may differ: in our two tests on cubic metals, they gave up to 7% more in NiAl, and about twice as much in ReO₃.", "The mean free path isn't scaled to the converged plasma energy, and its convergence with the mesh for the Fermi surface wasn't checked. With an eighth of the points on the mesh for the Fermi surface, the resistivity comes out 1% lower, and the wire's differs by 1%. The full mesh's density of states is within 3% of the converged one. The phonons' own mesh wasn't refined. At q = (0, 0, 0.5) and q = (0.5, 0, 0.5) in the reciprocal axes of the cell that is given, where a distortion would double the primitive cell, the phonons are merely interpolated, so an instability there could be missed.", "The remaining notes are on the crystal's structure and ground state.", "The crystal lies 20 meV per atom above another structure of this formula, one from the Materials Project in space group I4/mmm."]}, "run_times": {"this_property": ["r²SCAN single point, 2 runs (8 atoms): 5 s (80 k-points) and 9 s (891 k-points) on 4 vCPUs.", "r²SCAN relaxation (8 atoms, 392 k-points, 2 steps): 23 s on 4 vCPUs (Intel Xeon).", "r²SCAN DFPT electron–phonon coupling with its ground state, Boltzmann resistivity and Eliashberg equations (8 atoms, 324 k-points, 12-point q-mesh, 6,144-point fine k- and q-mesh): 7.5 min on 60 vCPUs (Intel Xeon).", "Together these used 7.6 vCPU-hours."]}}